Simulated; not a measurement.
{"formula": "GaAlN2", "space_group": "I-42d", "property": "point defect", "of": {"defect": "Mn on Ga's site"}, "method": {"name": "r²SCAN supercell at one k-point, searched from several starting structures in PBEsol, corrected for its size, and set against HSE06's band edges", "program": "VASP 6.6.1, with our DFT code for the band edges and the permittivity, and pydefect 0.10.1 for the correction", "known_error": "Twenty-nine levels of Ti to Cu, nearly all in tetrahedral semiconductors, were 0.2 eV from measured ones on average, but both in gaps of over 3.5 eV were 0.8 too high; formation energies were 0.5 eV off for Schottky and Frenkel pairs, nearly all in halides, and a like calculation of neutral oxygen vacancies was 0.8 eV off."}, "notes": ["Where Mn has a partly filled d or f shell, its levels are less sure, since r²SCAN misplaces such a shell.", "The remaining notes are on the crystal's structure and ground state.", "The gap in r²SCAN is typically 20 to 30% too narrow, by our tests."], "caution": "Some of these results are doubtful; see the notes after them.", "structure": {"cell": {"a": 4.432, "c": 8.871}, "sites": [["Ga", "4a", 0, 0, 0], ["Al", "4b", 0, 0, 0.5], ["N", "8d", 0.2626, 0.25, 0.125]], "relaxed_in": "r²SCAN", "starting_structure": "a calculated one from the Alexandria database"}, "values": {"host_band_gap_eV": 4.23, "stable_charges": [2, 1, 0, -1], "transition_levels": [{"charges": "+2/+1", "above_valence_band_eV": 1.05, "below_conduction_band_eV": 3.18}, {"charges": "+1/0", "above_valence_band_eV": 1.57, "below_conduction_band_eV": 2.66}, {"charges": "0/-1", "above_valence_band_eV": 2.37, "below_conduction_band_eV": 1.86}], "formation_energy_with_fermi_level_at_valence_band_top_eV": {"+2": -1.19, "+1": -0.14, "0": 1.44, "-1": 3.81}, "formation_energy_with_fermi_level_in_mid_gap_eV": 1.44, "growth_for_these_energies": {"favours_the_defect": "most", "chemical_potentials_from_elements_at_0_K_eV": {"Mn": -0.29, "Ga": -0.28}, "in_equilibrium_with": ["the phases into which the crystal would decompose, in its place", "N₂ gas at 1000 K and 1 bar", "solid AlN from the Materials Project", "solid Mn₃N₂ from the Materials Project"]}, "unpaired_electrons": {"+2": 2, "+1": 3, "0": 4, "-1": 5}, "capture_of_a_carrier": {"charge_before": -1, "captures": "hole", "zero_phonon_line_eV": 2.37, "relaxation_energy_eV": 0.6, "mean_phonon_energy_meV": 72, "huang_rhys_factor": null, "classical_barrier_to_nonradiative_capture_eV": null, "emission_peak_if_radiative_eV": 1.78, "emission_width_at_300_K_eV": 0.52}}, "ground_state": {"method": "r²SCAN", "program": "our DFT code", "energy_above_hull_meV_per_atom": 14, "magnetic_order": "none"}, "notes_on_the_results": {"notes": ["Charges from +4 to −2 were calculated, in a supercell of 80 atoms whose images lie 9.9 Å apart. There, at one mean-value k-point, away from Γ, VASP relaxed 33 defect structures with PBEsol, and then, with r²SCAN, the best at each charge that the defect held. A relaxation stops, often at its first step in the second functional, once it is predicted to gain under 4 meV more in the first or 8 meV in the second, and that gain is counted. One that runs out of steps may have up to 50 meV left. The size correction (after Kumagai and Oba) uses a static permittivity of 8.9.", "Aligned by the mean electrostatic potential, HSE06's valence-band top lies 0.62 eV below r²SCAN's, and its conduction-band bottom 0.17 eV above r²SCAN's, whose gap is 3.43 eV with the supercell's settings. Unless it is said below, a deep level stays put while those edges move, so its depth changes by that edge's shift.", "At a charge of +2, with two unpaired electrons and 90% of the atoms' spin on one Mn, it has 4 N at 1.82 Å, where Ga had 4 N at 1.95 Å. At a charge of +1, with three unpaired electrons and 93% of the atoms' spin on one Mn, it has 4 N at 1.89 Å, where Ga had 4 N at 1.95 Å. At a charge of 0, with four unpaired electrons and 96% of the atoms' spin on one Mn, it has 4 N at 1.98 Å, where Ga had 4 N at 1.95 Å. At a charge of −1, with five unpaired electrons and 95% of the atoms' spin on one Mn, it has 4 N at 2.06 Å, where Ga had 4 N at 1.95 Å.", "These energies put the crystal 14 meV per atom above its competing phases of other formulas, which is within the functional's error, so it is taken as level with them, which narrows the chemical potentials' range or fixes them.", "At a charge of −1 the defect can capture a hole from the valence-band top, which frees 2.37 eV. The atoms then move, by 1.0 amu^½ Å in mass-weighted distance, and give 0.60 eV to phonons, so the emission peaks at 1.78 eV. Of that relaxation, 0.19 eV is the correction for the cell's size, mostly for the ions' polarisation beyond it. The motion and its forces are only those within the cell. By the forces that set off that motion, the phonons' mean energy is 72 meV. That makes the band 0.49 eV wide at half its height in the cold, and 0.52 eV at 300 K. The classical barrier to capture and the Huang–Rhys factor are too sensitive to the small forces that were left on the initial structure to be given. Any error in HSE06's gap passes into these energies. Stiff modes rule the phonons' mean energy, so a Huang–Rhys factor made from it would be a lower bound. This isn't the light of a transition within Mn's own d or f shells, which wasn't calculated. In our tests in GaN, this method's emission peaks were 0.15 to 0.9 eV too low.", "With the Fermi level at the valence-band top, the formation energy is 0.45 eV at a charge of +4 and 9.19 eV at −2. By these runs those charges are never stable, and in a larger cell the defect may not keep them.", "N₂ is taken as no richer than at 1000 K and 1 bar, and all else is at 0 K. Elemental Mn is taken as antiferromagnetic, body-centred cubic δ-Mn. That came out below α-Mn, the real form at room temperature, in the collinear magnetic orders that we calculated. With the Fermi level less than 0.59 eV above the valence-band top, or less than 0.42 eV below the conduction-band bottom, its energy is below zero, so it would form until it had pushed the Fermi level back.", "Only the nearest neighbours are listed, so longer bonds may be left out. HSE06 often makes so wide a gap too narrow, by a few tenths of an eV or, in the widest, by over 2 eV, so levels may lie further from one edge or both than is given, and one just inside the true gap may be missed. The edges' error also passes into the formation energies of charged states, and of those with a shallow or localised carrier.", "The remaining notes are on the crystal's structure and ground state.", "Another structure of this formula, one from the Materials Project in space group P3m1, lies 6 meV per atom below the crystal."]}, "run_times": {"this_property": ["Our DFT code, r²SCAN single point (8 atoms, 5×5×5 k-mesh): 5 s on 4 vCPUs (AMD EPYC).", "Our DFT code, HSE06 single point with band energies (8 atoms, 75 k-points, bands at 1 k-point): 14 s on 16 vCPUs (AMD EPYC).", "Our DFT code, r²SCAN single point with band energies (8 atoms, 245 k-points, bands at 4 k-points): 5 s on 4 vCPUs (AMD EPYC).", "Our DFT code, r²SCAN DFPT Γ-point phonons, permittivity and Born charges with their ground state (8 atoms, 5×5×5 k-mesh, further k-points of its own for the field's response): 22 s on 4 vCPUs (AMD EPYC).", "pydefect, finite-size charge corrections, 34 runs: 2 to 5 s each on 4 vCPUs, summing to 97 s.", "Its runs, timed or not, include those on the perfect crystal, and any on an element, but not those behind its hull of competing phases."]}}